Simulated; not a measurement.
{"formula": "Cu3Mn(PO4)4", "space_group": "Pm", "property": "orbital make-up of the electronic states", "method": {"name": "r²SCAN+U (U = 3 eV on Cu and 1.7 eV on Mn), with Löwdin's projections of the states", "program": "our DFT code", "known_error": "In our tests on eleven compounds of Cr to Ni, VASP's U, which acts on other orbitals than our DFT code's, gave the d states 1 to 9 points more of the valence edge, in one made the lowest empty state another band's, and moved the d states' centre up by up to 0.4 eV and the anion's p down by up to 0.6 in the five where those were compared, while another choice of orbitals often changes a share by 10 to 60% of itself."}, "notes": ["Our DFT code projects the states on free atoms' orbitals, made orthogonal by Löwdin's method, and our own script averages over energy, so counts and shares are approximate.", "A shell's centre is the mean energy of the middle 80% of its filled states, over all its element's atoms, and its marks are the means around their 10% and 90% points. Its count includes its share of the bonds, so a formally empty shell has one too.", "What a shell has below the lowest energy that is counted, as in the 2s bands of N, O and F, is left out, so its count can be short.", "Energies are from the valence-band top, and states are counted down to −12 eV. A shell may have gaps between its marks, so its centre is a mean and needn't be a level. Weight in a distant band can pull a mark far out, and the centre too.", "The U lowers the filled states of the shell that it acts on and raises the empty ones, so these figures depend on its size.", "The shares of the highest filled and the lowest empty state are means over any states that are degenerate with them. Those within 0.3 eV can differ, since a flatter band nearby can outweigh that state.", "The rest of the states lies in shells that aren't named, such as most elements' outer s, or in no orbital, as between the atoms. Most metals' empty p shells aren't projected on, so their neighbours' counts and shares take in part of that weight.", "The remaining notes are on the crystal's structure and ground state.", "In our tests on ten oxides and oxychlorides of divalent Cu, the gap in r²SCAN with a U missed measured ones by 0.4 eV on average, and was from 1.0 too narrow to 0.4 too wide.", "r²SCAN+U can choose the wrong magnetic order, or give one to a crystal that really has none.", "Where Cu is beyond divalent, the gap and the moments can be false: r²SCAN with a U gave both to LaCuO₃, whose films are paramagnetic metals (Wang et al., arXiv:2504.07369, 2025)."], "caution": "The crystal's structure or ground state is in some doubt; see the notes after the results.", "values": {"filled_shells": {"Cu 3d": {"electrons_per_atom": 9.1, "centre_eV": -3.76, "lower_mark_eV": -6.1, "upper_mark_eV": -1.7}, "Mn 3d": {"electrons_per_atom": 4.8, "centre_eV": -3.57, "lower_mark_eV": -6.1, "upper_mark_eV": -1.0}, "P 3p": {"electrons_per_atom": 1.0, "centre_eV": -5.3, "lower_mark_eV": -6.8, "upper_mark_eV": -2.5}, "O 2p": {"electrons_per_atom": 5.0, "centre_eV": -3.18, "lower_mark_eV": -6.9, "upper_mark_eV": -0.7}}, "shares_within_0.3_eV_of_the_valence_band_top_percent": {"O 2p": 86, "Cu 3d": 8, "Mn 3d": 4, "the rest": 2}, "shares_within_0.3_eV_of_the_conduction_band_bottom_percent": {"O 2p": 67, "Cu 3d": 14, "Mn 3d": 14, "P 3p": 1, "the rest": 4}, "shares_of_the_highest_filled_state_percent": {"O 2p": 71, "Cu 3d": 17, "Mn 3d": 7, "P 3p": 1, "the rest": 4}, "shares_of_the_lowest_empty_state_percent": {"O 2p": 69, "Mn 3d": 20, "Cu 3d": 7, "P 3p": 1, "the rest": 4}, "other_spins_edge_below_the_valence_band_top_eV": 0.1, "other_spins_edge_above_the_conduction_band_bottom_eV": 0.43, "top_and_bottom_have_opposite_spins": false}, "structure": {"cell": {"a": 5.023, "b": 5.945, "c": 9.865, "beta": 91.92}, "sites": [["Cu", "1a", 0, 0, 0], ["Cu", "1a", 0.2429, 0, 0.4948], ["Cu", "1b", 0.5039, 0.5, 0.8784], ["Mn", "1b", 0.8186, 0.5, 0.3945], ["P", "1a", 0.4291, 0, 0.8014], ["P", "1a", 0.8093, 0, 0.2914], ["P", "1b", 0.3192, 0.5, 0.5781], ["P", "1b", 0.9481, 0.5, 0.0798], ["O", "1a", 0.111, 0, 0.319], ["O", "1a", 0.1305, 0, 0.8279], ["O", "1a", 0.4608, 0, 0.6474], ["O", "1a", 0.7647, 0, 0.1367], ["O", "1b", 0.2749, 0.5, 0.7306], ["O", "1b", 0.6159, 0.5, 0.5535], ["O", "1b", 0.6453, 0.5, 0.0532], ["O", "1b", 1.0023, 0.5, 0.2341], ["O", "2c", 0.0893, 0.3004, 0.0137], ["O", "2c", 0.157, 0.3075, 0.507], ["O", "2c", 0.5822, 0.1988, 0.8672], ["O", "2c", 0.6717, 0.2047, 0.3557]], "relaxed_in": "r²SCAN+U (U = 3 eV on Cu and 1.7 eV on Mn)", "starting_structure": "a calculated one from the Alexandria database"}, "ground_state": {"method": "r²SCAN+U", "program": "our DFT code", "energy_above_hull_meV_per_atom": 123, "magnetic_order": "ferromagnetic", "kind_of_order_is_decided_in_this_method": false}, "notes_on_the_results": {"notes": ["The remaining notes are on the crystal's structure and ground state.", "The magnetic order is undecided, since the lowest states are too close to rank with confidence.", "The electrons with a U may settle in several states, and this is the lowest that a search found in this cell."]}, "run_times": {"this_property": ["Our DFT code, r²SCAN+U single point with density of states (24 atoms, 90 k-points, 660-point k-mesh for the density of states, spin-polarised): 3.0 min on 16 vCPUs (AMD EPYC)."]}}